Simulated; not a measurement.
{"formula": "RhSbS4", "space_group": "C2/m", "property": "Seebeck coefficient against doping and temperature", "of": {"carriers": "electrons"}, "method": {"name": "Boltzmann equation at a constant relaxation time, on HSE06's bands with spin–orbit coupling, as our own script fitted them to its levels and r²SCAN's", "program": "The DFT code and BoltzTraP2 26.3.1", "known_error": "In our only tests with gaps over 1 eV in r²SCAN, on three oxides and TiCoSb, whose gaps reach 2.2 eV, it fell short of all 14 measured coefficients, typically by a third."}, "notes": ["BoltzTraP2 interpolated the bands from 451 k-points that symmetry leaves distinct, and misses further points near the edges by about 1 meV.", "Each mass is that of one parabolic band with as many electrons and the same conductivity or Seebeck coefficient.", "The values without an axis are for grains of all orientations side by side. In so low a symmetry the axes are the conductivity's principal ones, which are found anew at each doping and temperature.", "While one sign of carrier conducts, the coefficient depends on how the relaxation time changes with energy, and not on its length. The second set of values has scattering in proportion to the density of states, which in doped crystals missed measurements by more, nearly always falling short, and sometimes had the wrong sign.", "The highest power factor is sought among the dopings of 10¹⁷ to 10²¹ per cm³ that give the coefficient the carriers' own sign, and leave the Fermi level within 0.5 eV of the gap.", "Doping only moves the Fermi level in the static crystal's bands, which is crude at 10²¹ per cm³. Phonon drag and polarons are left out, and whether the crystal can be so doped or so heated isn't calculated.", "The remaining notes are on the crystal's structure and ground state.", "The gap in r²SCAN+rVV10 is typically 20 to 30% too narrow, by our tests."], "caution": "Some of these results are doubtful; see the notes after them.", "values": {"net_doping_per_cm3": [1e+18, 1e+19, 1e+20, 1e+21], "seebeck_coefficient_microvolt_per_K": {"300 K": [-637, -439, -245, -72], "600 K": [-708, -509, -312, -120], "900 K": [-745, -547, -349, -154]}, "seebeck_coefficient_with_scattering_by_density_of_states_microvolt_per_K": {"300 K": [-597, -400, -215, -72], "600 K": [-691, -493, -297, -112], "900 K": [-726, -529, -331, -133]}, "seebeck_coefficient_by_axis_microvolt_per_K": {"best conducting": {"300 K": [-644, -446, -251, -75], "600 K": [-712, -514, -316, -122], "900 K": [-745, -547, -348, -150]}, "second": {"300 K": [-648, -450, -254, -75], "600 K": [-715, -516, -318, -124], "900 K": [-753, -555, -357, -163]}, "third": {"300 K": [-578, -380, -182, -10], "600 K": [-636, -438, -240, -56], "900 K": [-681, -486, -289, -116]}}, "conductivity_over_relaxation_time_1e18_per_ohm_m_s": {"300 K": [0.015, 0.15, 1.5, 14], "600 K": [0.014, 0.14, 1.4, 14], "900 K": [0.014, 0.14, 1.4, 13]}, "conductivity_over_relaxation_time_by_axis_1e18_per_ohm_m_s": {"best conducting": {"300 K": [0.024, 0.24, 2.4, 24], "600 K": [0.023, 0.23, 2.3, 23], "900 K": [0.023, 0.23, 2.3, 22]}, "second": {"300 K": [0.017, 0.17, 1.7, 17], "600 K": [0.017, 0.17, 1.7, 17], "900 K": [0.017, 0.17, 1.7, 16]}, "third": {"300 K": [0.0057, 0.056, 0.5, 1.8], "600 K": [0.0031, 0.031, 0.29, 1.5], "900 K": [0.0022, 0.021, 0.2, 1.4]}}, "undoped_seebeck_coefficient_microvolt_per_K": {"900 K": 239}, "undoped_seebeck_coefficient_with_scattering_by_density_of_states_microvolt_per_K": {"900 K": 390}, "undoped_seebeck_coefficient_by_axis_microvolt_per_K": {"best conducting": {"900 K": 780}, "second": {"900 K": 117}, "third": {"900 K": -354}}, "undoped_conductivity_over_relaxation_time_1e18_per_ohm_m_s": {"900 K": 0.00036}, "undoped_conductivity_over_relaxation_time_by_axis_1e18_per_ohm_m_s": {"best conducting": {"900 K": 0.00041}, "second": {"900 K": 0.00036}, "third": {"900 K": 0.0003}}, "undoped_carriers_of_each_sign_per_cm3": {"900 K": 1e+16}, "fermi_level_above_the_conduction_band_bottom_eV": {"300 K": [-0.13, -0.07, 0.0, 0.11], "600 K": [-0.31, -0.19, -0.06, 0.1], "900 K": [-0.5, -0.32, -0.14, 0.08]}, "conductivity_mass_in_electron_masses": {"300 K": [1.8, 1.8, 1.9, 2.0], "600 K": [2.0, 2.0, 2.0, 2.0], "900 K": [2.0, 2.0, 2.1, 2.1]}, "seebeck_mass_in_electron_masses": {"300 K": [3.0, 3.0, 3.0, 2.5], "600 K": [2.6, 2.6, 2.6, 2.3], "900 K": [2.3, 2.3, 2.3, 2.1]}, "highest_power_factor_over_relaxation_time_1e10_W_per_m_K2_s": {"300 K": 11, "600 K": 22, "900 K": 32}, "doping_at_that_power_factor_per_cm3": {"300 K": 3e+20, "600 K": 5e+20, "900 K": 8e+20}, "seebeck_coefficient_at_that_power_factor_microvolt_per_K": {"300 K": -159, "600 K": -170, "900 K": -170}, "gap_of_these_bands_eV": 1.69}, "structure": {"cell": {"a": 11.545, "b": 3.573, "c": 6.148, "beta": 100.78}, "sites": [["Rh", "2a", 0, 0, 0], ["Sb", "2d", 0, 0.5, 0.5], ["S", "4i", 0.1236, 0, 0.3546], ["S", "4i", 0.3873, 0, 0.1127]], "relaxed_in": "r²SCAN+rVV10", "starting_structure": "a calculated one from the Alexandria database"}, "ground_state": {"method": "r²SCAN+rVV10", "program": "dft", "energy_above_hull_meV_per_atom": 0, "magnetic_order": "none"}, "notes_on_the_results": {"notes": ["The bands are r²SCAN's, corrected by a fit to HSE06's own levels at 77 k-points. Near the edges the fit misses a point that is left out of it by about 9 meV, on average.", "The bands have a gap of 1.69 eV, against a gap of 1.31 eV in r²SCAN with spin–orbit coupling.", "Within 0.3 eV of their bottom, the conduction bands have minima at the zone-boundary point k = (0.5, 0.5, −0.5) (2 valleys). Here k is in the reciprocal axes of the conventional cell. Valleys with a barrier of under 15 meV between them count as one.", "The undoped values hang on the gap, and the coefficient above all on the assumption that electrons and holes have the same relaxation time. At 900 K they hold only for a perfect crystal, since a real one's defects can outnumber so few carriers. At 900 K the coefficient can be tens of μV/K off, since the sums count no state over 18 kT from the Fermi level. At 300 and 600 K the gap is too wide for the sums to give them."]}, "run_times": {"this_property": ["r²SCAN single point, 2 runs (6 atoms): 6 s (80 k-points) and 9 s (324 k-points) on 4 vCPUs (AMD EPYC).", "r²SCAN single point with band energies, 2 runs (6 atoms, 80 k-points): 6 s (bands at 42 k-points) and 10 s (bands at 142 k-points) on 4 vCPUs (AMD EPYC).", "r²SCAN+SOC single point with band energies, 7 runs (6 atoms, 80 k-points): from 6 s (bands at 25 k-points) to 18 s (bands at 150 k-points) on 16 vCPUs (AMD EPYC), summing to 84 s.", "Gaussian-process model of a hybrid's correction to the bands, 4 runs: 1 to 2 s each on 4 vCPUs (Intel Xeon), summing to 7 s.", "HSE06+SOC single point with band energies, 3 runs (6 atoms, 72 k-points, light settings): from 42 s (bands at 16 k-points) to 48 s (bands at 20 k-points) on 16 vCPUs (AMD EPYC), summing to 2.2 min.", "BoltzTraP2, band interpolation and Boltzmann transport (6 atoms, 7 bands, 451 irreducible k-points): 7 s on 4 vCPUs (Intel Xeon).", "BoltzTraP2, band interpolation and search for valleys (6 atoms, 7 bands, 451 irreducible k-points): 4 s on 4 vCPUs (Intel Xeon).", "Together these used 61 vCPU-minutes."]}}